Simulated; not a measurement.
{"formula": "Ba4Mg3Ga", "space_group": "P4/mmm", "property": "optical response and colour of a metal", "method": {"name": "r²SCAN", "program": "dft", "known_error": "In our tests on 21 metals, its reflectance near 633 nm missed the measured one by 4 percentage points in the median, but by 19 to 28 in copper, TiN and AuAl₂, and in an earlier test by 38 in VN."}, "notes": ["The spectrum is that of independent particles, without local fields or spin–orbit coupling. The free electrons' damping isn't calculated, but taken as 0.1 eV. The transitions between bands are smeared by 0.1 eV, and their lifetimes, which would smooth peaks and dips, are left out.", "A reflectance is a flat surface's at normal incidence, and the colour is that of its mirror reflection in daylight. They and ε are means over polarisations. The film is free-standing and has that mean ε, and the sunlight is AM1.5G. The sphere is far smaller than the wavelength, and a value for a range is a mean over photon energy. The dip is the lowest clear local minimum from 390 to 750 nm, and its place is only rough.", "The lowest plasmon is taken as the first energy at which ε₁ rises through zero with an ε₂ under 2, or under 5 if that zero is sharp. The strongest peak of energy loss can lie far higher. Over 8 eV ε₁ often grazes zero, so the plasmon can be many eV wide, and another zero could have counted. Its energy hasn't been tested against measurement."], "values": {"unscreened_plasma_energy_of_free_electrons_eV": 3.27, "least_unscreened_plasma_energy_over_polarisations_eV": 2.63, "polarisation_of_plasmon_and_onset": "across c", "lowest_plasmon_eV": 8.61, "interband_onset_eV": null, "reflectance_percent": {"450 nm": 55, "550 nm": 57, "633 nm": 52, "650 nm": 51}, "permittivity_at_633_nm": {"ε1": -3.2, "ε2": 13}, "dip_in_reflectance": {"wavelength_nm": 700, "reflectance_percent": 49}, "interband_ε2": {"0.5 eV": 62, "0.75 eV": 43, "1 eV": 20, "1.25 eV": 15, "1.5 eV": 12, "2 eV": 13, "3 eV": 6.2, "5 eV": 2.2}, "plasmonic_quality_−ε1/ε2_at_633_nm": 0.24, "colour_CIELAB": {"L*": 79, "a*": -1, "b*": 2, "C*": 2}, "sunlight_absorbed_by_an_opaque_piece_percent": 40, "daylight_through_a_10_nm_film_percent": 37, "width_of_hyperbolic_range_eV": 0.0, "absorption_of_a_small_sphere_in_water_um2_per_um3": {"400 to 700 nm": 30, "700 to 1350 nm": 9.4}, "mean_interband_ε2_from_800_to_2500_nm": 27}, "structure": {"cell": {"a": 4.237, "c": 17.638}, "sites": [["Ba", "2g", 0, 0, 0.1301], ["Ba", "2g", 0, 0, 0.3916], ["Mg", "1c", 0.5, 0.5, 0], ["Mg", "2h", 0.5, 0.5, 0.2581], ["Ga", "1d", 0.5, 0.5, 0.5]], "relaxed_in": "r²SCAN", "starting_structure": "a calculated one from the Alexandria database"}, "ground_state": {"method": "r²SCAN", "program": "dft", "energy_above_hull_meV_per_atom": 57, "magnetic_order": "none"}, "notes_on_the_results": {"notes": ["The free electrons' plasma energy is 3.27 eV (3.5 across c and 2.6 along c). The plasmon is given for light polarised across c, where the crystal conducts best. With the transitions between bands, the lowest plasmon lies at 8.61 eV, where that polarisation's ε₁ rises through zero and ε₂, with the free electrons' part, is 0.36.", "For light polarised across c, the ε₂ of the transitions between bands is already over 1 at 0.3 eV, the lowest energy that is looked at, so no onset is given. A clear window, in which it stays under 1 just above the plasmon, is looked for only where the plasmon lies under 5 eV.", "At 633 nm, depending on the polarisation, it reflects 51% across c and 56% along c, a contrast of 5 points.", "The absorption of a small sphere of it in water has no strong, clear peak between 0.5 and 5 eV, but rises to 164 μm² per μm³ by 5 eV. The sphere's plasmon needs ε₁ near −3.5 and a small ε₂."]}, "run_times": {"this_property": ["r²SCAN single point with independent-particle optics (8 atoms, 200 k-points, 147 bands, k·p interpolation between the k-points): 96 s on 4 vCPUs (AMD EPYC)."]}}